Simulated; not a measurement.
{"formula": "Zr3Cu4Sn4", "space_group": "Immm", "property": "band gap", "method": {"name": "HSE06, without phonons or spin–orbit coupling", "program": "dft", "known_error": "In our tests HSE06 closed several narrow gaps, of up to 0.3 eV, and an optical one of 0.75 eV. A zero can also be false where the real crystal has a lower symmetry."}, "structure": {"cell": {"a": 4.273, "b": 6.81, "c": 14.061}, "sites": [["Zr", "2a", 0, 0, 0], ["Zr", "4j", 0.5, 0, 0.374], ["Cu", "8l", 0, 0.3079, 0.3268], ["Sn", "4h", 0, 0.2081, 0.5], ["Sn", "4i", 0, 0, 0.2145]], "relaxed_in": "r²SCAN", "starting_structure": "a calculated one from the Open Quantum Materials Database"}, "values": {"band_gap_eV": 0.0, "band_gap_with_spin_orbit_eV": null}, "ground_state": {"method": "r²SCAN", "program": "dft", "energy_above_hull_meV_per_atom": 63, "band_gap_eV": 0.0, "band_gap_with_spin_orbit_eV": 0.0, "magnetic_order": "none"}, "notes_on_the_results": {"notes": ["HSE06 with spin–orbit coupling wasn't run, since so plain a metal would have no gap with it either."]}, "run_times": {"this_property": ["HSE06 single point with band energies (11 atoms, 80 k-points, bands at 11 k-points): 76 s on 16 vCPUs (Intel Xeon)."]}}